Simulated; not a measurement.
{"formula": "Pt3Cd", "space_group": "Cmmm", "property": "Bader charges", "method": {"name": "r²SCAN, with Bader's analysis of the density", "program": "our DFT code", "known_error": "In our tests on over 100 crystals, our DFT code's and VASP's mean charges of an element differed by 0.01 e in the median, and by about 0.3 e at most, in perchlorates, where our DFT code's match a calculation with all the electrons."}, "notes": ["Sites are numbered by element in the order of the structure's list, and are given only where an element's atoms differ by 0.05 e or more.", "A Bader charge is not an oxidation state: in a salt it's usually smaller, and in an alloy it also counts how the atoms share the space.", "Our own script averages the atoms' charges, and gives any maximum of the density on a bond between two like atoms of a non-metal or metalloid to those atoms.", "Electrons between the atoms, as in an electride, count as an atom's unless the density has a maximum there.", "The values leave out spin–orbit coupling."], "caution": "The crystal's structure or ground state is in some doubt; see the notes after the results.", "values": {"mean_charges_e": {"Pt": -0.23, "Cd": 0.7}, "charges_of_unlike_sites_e": {"Pt1": -0.13, "Pt2": -0.28}, "mean_basin_volumes_Å3": {"Pt": 16.9, "Cd": 13.3}}, "structure": {"cell": {"a": 5.767, "b": 7.823, "c": 2.838}, "sites": [["Pt", "2a", 0, 0, 0], ["Pt", "4f", 0.25, 0.25, 0.5], ["Cd", "2b", 0.5, 0, 0]], "relaxed_in": "r²SCAN", "starting_structure": "a calculated one from the Materials Project"}, "ground_state": {"method": "r²SCAN", "program": "our DFT code", "energy_above_hull_meV_per_atom": 0, "magnetic_order": "none"}, "notes_on_the_results": {"notes": ["The remaining notes are on the crystal's structure and ground state.", "Only estimates put some other structures of this formula higher, so one may still be lower. They rest partly on a stored DFT result in our DFT code's r²SCAN, and partly on a structure that a learned potential relaxed, and DFT didn't."]}, "run_times": {"this_property": ["Our DFT code, r²SCAN single point with Bader charges (4 atoms, 3,072 k-points): 28 s on 4 vCPUs (AMD EPYC)."]}}